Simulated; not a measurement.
{"formula": "HgCr4Se8", "space_group": "F-43m", "property": "magnetic ground state among collinear orders", "method": {"name": "r²SCAN", "program": "dft", "known_error": "On metals of V to Ni other than oxides and halides in our tests, it told rightly whether a magnet has a net moment or is an antiferromagnet in 82 of 96, made strong magnets' net moments 14% too large on average, and gave moments to 13 of 22 that have no magnetic order. Its competing phases and elements may have used any of our builds. Put on one zero, their energies agreed within 0.13 meV per atom in nine of ten, but about one magnetic run in fifty ended in another state."}, "notes": ["The moments are spins alone, and a site's is that within a sphere whose radius is about 0.4 of its atom's shortest bond.", "A label such as Se1 counts that element's sites, in the structure's order.", "The values with spin–orbit coupling rest on a further run, with no atom moved and the spins started along c. All the others leave it out.", "The polarisation is averaged over about 0.1 eV.", "Moments that are too large can reverse the polarisation's sign, as they do in iron.", "In our tests r²SCAN made most magnetic metals' net moments too large, a few by over half. A weak moment can be several times too large, and even a large one may not be real.", "Without a U, r²SCAN can turn an insulating sulfide or selenide with moments into a metal, as r²SCAN did GaV₄S₈ in our tests, though most such metals had no gap in HSE06 either."], "caution": "Some of these results are doubtful; see the notes after them.", "values": {"magnetic_order": "ferromagnetic", "kind_of_order_is_decided_in_this_method": true, "net_moment_μB_per_formula_unit": 10.1, "magnetisation_T": 0.4, "site_moments_μB": {"Cr": 2.83, "Se1": -0.21, "Se2": -0.23}, "spin_polarisation_at_fermi_level_percent": 43, "with_spin_orbit": {"sizes_of_spin_moments_μB": {"Cr": 2.83, "Se": 0.21}, "net_spin_moment_μB_per_formula_unit": 10.22}, "without_it_on_the_same_k_points": {"sizes_of_spin_moments_μB": {"Cr": 2.83, "Se": 0.22}, "net_spin_moment_μB_per_formula_unit": 10.14}, "list_of_orders": [{"order": "parallel spins", "energy_meV_per_magnetic_atom": 0}, {"order": "spins opposed in none of the Cr–Cr pairs at 3.51 Å, half at 3.94 Å and half at 6.46 Å", "energy_meV_per_magnetic_atom": 53}, {"order": "spins opposed in none of the Cr–Cr pairs at 3.51 Å, 2/3 at 3.94 Å and 2/3 at 6.46 Å", "energy_meV_per_magnetic_atom": 65}, {"order": "spins opposed in 2/3 of the Cr–Cr pairs at 3.51 Å, none at 3.94 Å and 2/3 at 6.46 Å", "energy_meV_per_magnetic_atom": 76}]}, "structure": {"cell": {"a": 10.54}, "sites": [["Hg", "4a", 0, 0, 0], ["Cr", "16e", 0.3823, 0.3823, 0.3823], ["Se", "16e", 0.1407, 0.1407, 0.1407], ["Se", "16e", 0.6191, 0.6191, 0.6191]], "relaxed_in": "r²SCAN", "starting_structure": "a calculated one from the Alexandria database"}, "ground_state": {"method": "r²SCAN", "program": "dft", "energy_above_hull_meV_per_atom": 37}, "notes_on_the_results": {"notes": ["By their coarse meshes of k-points, the list's energies can be several meV off.", "This is the lowest state found from seven collinear starts. The list's distances and energies, per Cr, are from rougher runs with fewer k-points, on the structure relaxed from parallel spins. With the full k-points, and relaxed only where that promised a gain, the best other state lies 52 meV per Cr higher. The list leaves out further states, from +110 up.", "It isn't a half-metal: the minority spin has a gap of 0.72 eV, but the Fermi level lies 0.09 eV below it."]}}